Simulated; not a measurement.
{"formula": "SrIrGe", "space_group": "P-6m2", "property": "relaxed structure and formation energy", "method": {"name": "r²SCAN", "program": "our DFT code", "known_error": "On alloys and other crystals with few anions or none in our tests, it missed measured formation enthalpies by 0.05 eV per atom and volumes by 1.5% on average. Its competing phases and elements may have used any of our builds. Put on one zero, their energies agreed within 0.13 meV per atom in nine of ten, but about one magnetic run in fifty ended in another state."}, "notes": ["A learned potential took the relaxation's first steps, and DFT finished it. No distortion of lower symmetry was looked for, except any that an order of spins or orbitals brings, so the crystal may be unstable against one.", "The values with spin–orbit coupling rest on a further run, with no atom moved. All the others leave it out. In our tests on six compounds, our DFT code and VASP differed by 0.01 eV per atom on average in the coupling's effect on the formation energy.", "The hull is built from a list of measured and predicted phases of these elements, in the same method. Most of those were relaxed by a learned potential and then loosely by DFT, which in a few left the potential's cell as it was.", "In our tests the cohesive energies of 22 transition metals missed by 0.4 eV per atom on average, and a compound carries its elements' errors in proportion.", "The states at the Fermi level are averaged over about 0.1 eV.", "The formation energy is relative to fcc Sr (ferromagnetic in r²SCAN, unlike the real metal; the moments lower that metal by about 8 meV per Sr atom), fcc Ir and diamond Ge."], "structure": {"cell": {"a": 4.174, "c": 4.718}, "sites": [["Sr", "1a", 0, 0, 0], ["Ir", "1d", "1/3", "2/3", 0.5], ["Ge", "1f", "2/3", "1/3", 0.5]], "relaxed_in": "r²SCAN", "before_relaxation": {"source": "a calculated one from the Alexandria database", "space_group": "P-6m2", "cell": {"a": 4.216, "c": 4.718}, "sites": [["Sr", "1a", 0, 0, 0], ["Ir", "1d", "1/3", "2/3", 0.5], ["Ge", "1f", "2/3", "1/3", 0.5]]}}, "values": {"formation_energy_eV_per_atom": -0.616, "energy_above_hull_meV_per_atom": 62, "cohesive_energy_eV_per_atom": 4.88, "band_gap_eV": 0.0, "states_at_fermi_level_per_eV_per_atom": 0.62, "unenhanced_sommerfeld_coefficient_mJ_per_K2_per_mol_of_atoms": 1.46, "density_g_per_cm3": 8.22, "volume_Å3_per_atom": 23.73, "magnetic_order": "none", "formation_energy_with_spin_orbit_eV_per_atom": -0.603, "band_gap_with_spin_orbit_eV": 0.0, "states_at_fermi_level_with_spin_orbit_per_eV_per_atom": 0.67, "dimensions_of_bonding": 3, "is_polar": false, "nearest_neighbours_Å": {"Ir–Ge": 2.41, "Sr–Ir": 3.37}, "neighbours": {"Sr": "6 Ir at 3.37 Å and 6 Ge at 3.37 Å", "Ir": "3 Ge at 2.41 Å and 6 Sr at 3.37 Å", "Ge": "3 Ir at 2.41 Å and 6 Sr at 3.37 Å"}, "lowest_mixture_of_other_formulas": [{"formula": "Sr3Ir4Ge4", "space_group": "I-43m", "share_of_atoms": 0.611, "formation_energy_eV_per_atom": -0.707, "structure_is_by_analogy": true}, {"formula": "Sr3Ir2Ge2", "space_group": "Pbcm", "share_of_atoms": 0.389, "formation_energy_eV_per_atom": -0.632, "structure_is_from": "Alexandria"}], "energy_above_that_mixture_meV_per_atom": 62}, "notes_on_the_results": {"notes": ["Another structure of this formula, one from Alexandria in space group P4/nmm, lies 50 meV per atom below the crystal. That structure has a formation energy of −0.666 eV per atom and 25.0 Å³ per atom, and is listed with 6 atoms in its primitive cell. On its own mesh of k-points, that structure's gap is zero in r²SCAN.", "No lower state came from starting with parallel or opposed spins."]}, "run_times": {"relaxation_and_ground_state": ["The learned potential PET-MAD, first guess at the structure, which DFT may not use (3 atoms): 17 s on 4 vCPUs (AMD EPYC).", "Our DFT code, r²SCAN single point, 10 runs: from 8 s (3 atoms, 180 k-points, spin-polarised) to 26 s (6 atoms, 400 k-points, spin-polarised, light settings) on 4 vCPUs (Intel Xeon), summing to 2.3 min.", "Our DFT code, r²SCAN relaxation (3 atoms, 648 k-points, 5 steps): 12 s on 4 vCPUs (Intel Xeon).", "Our DFT code, r²SCAN relaxation (3 atoms, 3,584 k-points, 5 steps): 14 s on 16 vCPUs (Intel Xeon).", "Our DFT code, r²SCAN single point with band energies (3 atoms, 900 k-points, bands at 248 k-points): 10 s on 4 vCPUs (Intel Xeon).", "Our DFT code, r²SCAN single point with density of states (3 atoms, 2,352 k-points): 20 s on 4 vCPUs (Intel Xeon).", "Our DFT code, r²SCAN+SOC single point with density of states (3 atoms, 2,352 k-points): 23 s on 16 vCPUs (Intel Xeon).", "Together these used 23 vCPU-minutes."]}}